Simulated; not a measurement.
{"formula": "Tb3Cu3Sb4", "space_group": "I-43d", "property": "point defect", "of": {"defect": "Cu vacancy"}, "method": {"name": "r²SCAN supercell at one k-point, searched from several starting structures in PBEsol, corrected for its size, and set against HSE06's band edges", "program": "VASP 6.6.1, with our DFT code for the band edges and the permittivity, and pydefect 0.10.1 for the correction"}, "notes": ["The remaining notes are on the crystal's structure and ground state.", "Tb is calculated as trivalent, with its 4f electrons held in the core, so their moment and levels are left out. Its PAW file is pslibrary's, regenerated with an added f projector that was set by agreement with VASP.", "With spin–orbit coupling a gap in r²SCAN is usually too narrow, so it needn't be nearer the real one than the gap without.", "The ground state's values with spin–orbit coupling are our DFT code's without it, plus the changes that VASP finds in r²SCAN, since our DFT code can't add it with our PAW files that hold 4f electrons in the core."], "caution": "Some of these results are doubtful; see the notes after them.", "values": {"host_band_gap_eV": 0.58, "stable_charges": [0, -1], "transition_levels": [{"charges": "0/-1", "above_valence_band_eV": 0.01, "below_conduction_band_eV": 0.56, "kind": "shallow acceptor"}], "formation_energy_with_fermi_level_at_valence_band_top_eV": {"0": 0.63, "-1": 0.64}, "formation_energy_with_fermi_level_in_mid_gap_eV": 0.35, "growth_for_these_energies": {"favours_the_defect": "most", "chemical_potentials_from_elements_at_0_K_eV": {"Cu": -0.02}, "in_equilibrium_with": ["solid TbSb from the Materials Project", "solid TbCuSb₂ from the Materials Project"]}, "opposite_growth": {"chemical_potentials_from_elements_at_0_K_eV": {"Cu": 0.0}, "in_equilibrium_with": ["elemental Cu"], "adds_to_formation_energy_eV": 0.02}}, "structure": {"cell": {"a": 9.564}, "sites": [["Tb", "12a", 0.375, 0, 0.25], ["Cu", "12b", 0.875, 0, 0.25], ["Sb", "16c", 0.0787, 0.0787, 0.0787]], "relaxed_in": "r²SCAN", "starting_structure": "a calculated one from the Materials Project"}, "ground_state": {"method": "r²SCAN", "program": "our DFT code", "energy_above_hull_meV_per_atom": 0, "magnetic_order_without_4f_moments": "none"}, "notes_on_the_results": {"notes": ["Charges from +1 to −1 were calculated, in a supercell of 60 atoms whose images lie 9.6 Å apart. There, at one mean-value k-point, away from Γ, VASP relaxed five defect structures with PBEsol, and then, with r²SCAN, the best at each charge that the defect held. A relaxation stops, often at its first step in the second functional, once it is predicted to gain under 4 meV more in the first or 8 meV in the second, and that gain is counted. One that runs out of steps may have up to 50 meV left. The size correction (after Kumagai and Oba) uses a static permittivity of 27, from our DFT code's perturbation theory with r²SCAN. That functional gives this crystal a direct gap of only 0.46 eV, so the permittivity is a rough one, from a coarse k-mesh that avoids the points of high symmetry.", "Aligned by the mean electrostatic potential, HSE06's valence-band top lies 0.16 eV below r²SCAN's, and its conduction-band bottom 0.01 eV above r²SCAN's, whose gap is 0.41 eV with the supercell's settings. These values leave out spin–orbit coupling, which narrows the ground state's gap by 0.10 eV. The 4f electrons of Tb are held in the core, so any band edge, level or trapping that they would bring is left out. Unless it is said below, a deep level stays put while those edges move, so its depth changes by that edge's shift.", "The level (0/−1) is shallow: no deeper state of its hole was found by a search that began in PBEsol, and a hydrogen-like model with a calculated band mass of 0.72 free-electron masses binds it by roughly 0.013 eV.", "At a charge of −1, its 4 nearest Sb (at first 2.65 Å away) move by under 0.05 Å on average, and its 4 nearest Tb (at first 2.93 Å away) move about 0.15 Å inwards.", "The remaining notes are on the crystal's structure and ground state.", "The ground state's band edges weren't searched for again with spin–orbit coupling, so its gap with that may be too wide.", "Without spin–orbit coupling, a narrow gap in r²SCAN of a compound of Sb, Te, Hg or Tl can be too wide as well as too narrow."], "on_the_method": {"known_error": "This sort of defect wasn't checked systematically, but donors' levels deeper than 0.1 eV were 0.4 eV from measured ones on average, and anion vacancies' 0.6 eV; formation energies were 0.5 eV off for Schottky and Frenkel pairs, nearly all in halides, and a like calculation of neutral oxygen vacancies was 0.8 eV off."}}, "run_times": {"this_property": ["Our DFT code, r²SCAN single point (20 atoms, 3×3×3 k-mesh): 27 s on 4 vCPUs (Intel Xeon).", "Our DFT code, HSE06 single point with band energies (20 atoms, 32 k-points, bands at 1 k-point): 5.8 min on 16 vCPUs (Intel Xeon).", "Our DFT code, r²SCAN single point with band energies (20 atoms, 4×4×4 k-mesh, bands at 4 k-points): 62 s on 4 vCPUs (Intel Xeon).", "Our DFT code, r²SCAN DFPT permittivity and Born charges with their ground state (20 atoms, 3×3×3 k-mesh): 4.4 min on 16 vCPUs (AMD EPYC).", "Our DFT code, r²SCAN DFPT Γ-point phonons with their ground state (20 atoms, 3×3×3 k-mesh): 13 min on 16 vCPUs (AMD EPYC).", "pydefect, finite-size charge corrections, 4 runs: 1 to 3 s each on 4 vCPUs (AMD EPYC), summing to 7 s.", "Its runs, timed or not, include those on the perfect crystal, and any on an element, but not those behind its hull of competing phases."]}}